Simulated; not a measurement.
{"formula": "LaFe2Ga", "space_group": "Pmma", "property": "Bader charges", "method": {"name": "r²SCAN, with Bader's analysis of the density", "program": "our DFT code", "known_error": "In our tests on over 100 crystals, our DFT code's and VASP's mean charges of an element differed by 0.01 e in the median, and by about 0.3 e at most, in perchlorates, where our DFT code's match a calculation with all the electrons."}, "notes": ["A Bader charge is not an oxidation state: in a salt it's usually smaller, and in an alloy it also counts how the atoms share the space.", "Our own script averages the atoms' charges, and gives any maximum of the density on a bond between two like atoms of a non-metal or metalloid to those atoms.", "Electrons between the atoms, as in an electride, count as an atom's unless the density has a maximum there.", "The remaining notes are on the crystal's structure and ground state.", "r²SCAN puts the magnetic metals Cr, Fe and Co too low in energy beside many of their compounds, so one that has been made can seem unstable, most of all where that element is among its competing phases.", "r²SCAN can give a metal moments that are too large, or that the real one lacks, and can choose the wrong order."], "caution": "The crystal's structure or ground state is in some doubt; see the notes after the results.", "structure": {"cell": {"a": 5.176, "b": 4.007, "c": 7.266}, "sites": [["La", "2e", 0.25, 0, 0.3274], ["Fe", "2b", 0, 0.5, 0], ["Fe", "2e", 0.25, 0, 0.9167], ["Ga", "2f", 0.25, 0.5, 0.6988]], "relaxed_in": "r²SCAN", "starting_structure": "a calculated one from the Alexandria database"}, "values": {"mean_charges_e": {"La": 1.31, "Fe": -0.25, "Ga": -0.81}, "mean_basin_volumes_Å3": {"La": 23.1, "Fe": 14.5, "Ga": 23.2}}, "ground_state": {"method": "r²SCAN", "program": "our DFT code", "energy_above_hull_meV_per_atom": 92, "magnetic_order": "ferromagnetic", "kind_of_order_is_decided_in_this_method": false}, "notes_on_the_results": {"notes": ["The remaining notes are on the crystal's structure and ground state.", "The magnetic order is undecided, since the lowest states are too close to rank with confidence."]}, "run_times": {"this_property": ["Our DFT code, r²SCAN single point with Bader charges (8 atoms, 576 k-points, spin-polarised): 40 s on 16 vCPUs (AMD EPYC)."]}}